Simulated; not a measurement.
{"material": "amorphous SiO₂/largely crystalline HfO₂ with an oxide layer of 75% Ac and 25% Eu", "family": "dipole layers between amorphous silica and largely crystalline hafnia", "design": {"dopant": "Eu", "codopant": "Ac", "share": 75}, "added_cations_1e14_per_cm2": {"Ac": 5.44, "Eu": 1.81}, "method": "Learned potentials made this structure. NEP89 quenched the two films, and PET-MAD relaxed them, and then, with every mass set to 25 u, melted the middle of the stack at 5000 K, held it at 3200 K for 4.5 ps, cooled it to 1400 K in 9 ps and then to 100 K, and relaxed it. r²SCAN in VASP at 420 eV (PAW, Γ point, dipole correction) then relaxed it for up to 12 steps, towards 0.12 eV/Å. Atoms tagged 0 stayed where the potentials put them, and those tagged 2 moved as one body. A threshold shift is the vacuum step of a blank, which is the same stack with a layer of HfO₂, less this stack's. The learned potential is poor for open 4f shells, so it melted Y in place of Eu, and only the DFT relaxation tells the two apart. There Eu is trivalent, with its 4f electrons held in the core, so their levels are left out of the gap. Our DFT code has no PAW file of Eu, Gd or Yb with 4f in the core, so VASP calculated these cells. The undoped ones are our DFT code's.", "check_against_measurements": "This method missed its check: for six elements, differences between mean shifts were 0.32 V off, where 0.25 was allowed and predicting no change gives 0.44. That supports a large change's direction, and not its size. The other quantities are unchecked. No measured shift was compared for Ac. No measured shift was compared for Eu.", "limits": "There is no silicon channel, gate metal or fixed charge, and the layer was put at the interface by hand. The potentials have no explicit long-range electrostatics. PET-MAD's energies favour large dipoles more than r²SCAN's do, so it probably exaggerates differences between layers. The slab's free faces can set its gap. The melt's height is fixed by an assumed volume for each oxide, which the added thickness mostly repeats.", "note": "This is one small glass. Its step scatters from glass to glass by 0.6 to 1.2 V, depending on the layer, so only the mean of many is a prediction. A state's shares are of its weight inside VASP's PAW spheres, and another division would give other shares.", "zero_of_the_shifts": "The blank only adds HfO₂ to HfO₂, which should shift nothing, yet its vacuum step lies 0.26 ± 0.05 V from that of the stack with no layer, for an unknown cause. So the zero of these shifts is unsure by about that much, and those from the blank were mostly more negative than the measured ones.", "threshold_shift_of_all_cells_V": {"mean": -0.591, "standard_error": 0.068, "cells": 127, "mean_from_the_stack_with_no_layer": -0.326}, "r2SCAN": {"vacuum_step_hafnia_less_silica_eV": 0.123, "slab_gap_eV": 3.773, "highest_filled_state_shares": {"O": 0.92, "Si": 0.0, "Hf": 0.04, "Ac": 0.02, "Eu": 0.01}, "lowest_empty_state_shares": {"O": 0.5, "Si": 0.23, "Hf": 0.01, "Ac": 0.24, "Eu": 0.02}, "threshold_shift_V": -1.798, "largest_force_left_eV_per_angstrom": 0.138, "dopants": {"Ac": {"effective_coordination_number": 5.62, "oxygen_bond_angstrom": 2.508, "share_of_its_oxygens_on_Si": 0.44, "share_of_its_oxygens_on_Hf": 0.67}, "Eu": {"effective_coordination_number": 5.88, "oxygen_bond_angstrom": 2.316, "share_of_its_oxygens_on_Si": 0.23, "share_of_its_oxygens_on_Hf": 0.77}}, "Si_O_Si_bridges": 41, "oxygens_on_one_Si": 14, "O_O_bonds": 0}, "structure_from_the_learned_potentials": {"cell_angstrom": [10.5, 10.5, 30.0], "elements": "O O O Si O O O Si Si Si O O O O Si O O O O O O O O O O Si Si O O O Si Si O Si O O Si O O O Si Si Si O Si O O Si O O O O O O O O Si O Si O O Si Si O Si O Si Si O Si O O O Hf O O Hf O O Hf O O O Hf O O Hf Hf Hf O O Hf Hf O O O Hf Hf O O O O O O O Hf O Hf Hf Hf O O O O O O O Hf O O Hf O O Hf O Hf O O O Hf Hf O Hf O O O O O O O O Hf Hf O O Ac Ac Eu O O O O O O Ac Ac O O O O Ac O Eu Ac", "tags": "10011101101011011000001010011010111000100000101001110010001011000011011122122111111212222111221121222212211112121222111122112111111121211222212111111111111111111111", "positions_angstrom": [[10.318, 8.936, 13.059], [8.244, 7.063, 5.201], [1.873, 1.411, 7.02], [0.052, 3.809, 16.997], [4.829, 4.365, 18.22], [2.594, 6.218, 10.141], [1.326, 9.439, 7.289], [6.856, 5.505, 10.97], [9.858, 2.73, 9.638], [7.905, 9.722, 8.496], [7.105, 3.969, 11.497], [9.821, 8.393, 6.479], [9.188, 0.047, 14.776], [0.088, 2.189, 17.134], [4.308, 3.884, 6.409], [2.459, 0.988, 11.611], [6.022, 2.82, 9.561], [9.495, 9.501, 8.826], [7.973, 9.884, 5.286], [5.726, 4.216, 5.686], [7.394, 2.097, 5.553], [3.8, 10.243, 7.514], [1.62, 3.094, 13.093], [7.485, 3.846, 7.602], [7.436, 5.825, 9.465], [7.238, 3.66, 5.99], [0.405, 1.994, 6.769], [0.594, 2.568, 10.636], [7.635, 6.443, 12.021], [1.698, 5.361, 7.756], [6.235, 10.187, 11.286], [2.68, 9.256, 8.137], [3.802, 3.945, 10.583], [3.027, 10.027, 11.18], [8.511, 2.028, 10.232], [7.784, 0.582, 7.615], [1.443, 4.853, 6.225], [3.001, 4.612, 5.715], [9.194, 4.149, 16.192], [8.394, 4.509, 5.211], [8.338, 4.94, 8.46], [3.43, 1.327, 7.41], [1.965, 6.646, 8.695], [0.536, 7.417, 8.752], [8.474, 9.387, 15.748], [4.382, 4.26, 8.013], [9.458, 4.294, 9.442], [0.031, 8.687, 7.882], [7.431, 8.528, 7.458], [2.403, 9.64, 9.701], [6.536, 1.251, 11.628], [4.668, 10.024, 11.006], [0.649, 3.451, 6.133], [0.347, 5.81, 5.422], [5.312, 6.01, 10.872], [4.195, 2.248, 6.322], [9.213, 5.822, 5.737], [9.158, 5.789, 7.364], [7.055, 2.512, 10.754], [9.852, 1.128, 5.889], [6.937, 9.18, 12.321], [1.222, 1.982, 12.042], [8.248, 0.815, 6.062], [3.086, 7.684, 8.076], [8.273, 8.459, 6.042], [10.147, 2.132, 8.165], [3.742, 5.502, 11.101], [4.494, 3.27, 9.297], [3.798, 1.894, 8.882], [10.469, 10.376, 13.765], [2.635, 8.945, 12.289], [6.25, 2.719, 17.047], [9.229, 0.999, 22.523], [5.305, 9.836, 23.224], [1.896, 6.948, 14.838], [4.031, 2.693, 24.422], [5.504, 6.156, 22.911], [6.659, 9.396, 21.221], [9.491, 7.932, 22.024], [2.405, 4.048, 20.83], [1.083, 2.536, 21.042], [10.145, 4.372, 18.554], [4.525, 8.815, 14.529], [2.924, 7.719, 24.168], [0.533, 6.424, 17.219], [1.137, 4.369, 22.729], [5.398, 2.623, 22.881], [7.858, 0.956, 24.06], [0.467, 6.366, 22.711], [9.501, 7.478, 19.147], [8.666, 2.131, 19.589], [7.421, 0.787, 20.584], [2.684, 4.372, 24.031], [3.485, 9.674, 24.617], [8.923, 3.62, 22.209], [7.282, 6.792, 21.844], [0.066, 2.567, 22.988], [3.323, 7.685, 20.363], [6.104, 8.105, 23.713], [6.953, 5.944, 24.409], [3.891, 4.276, 22.386], [6.419, 4.342, 22.504], [2.235, 4.983, 19.113], [8.818, 9.478, 24.022], [1.23, 8.314, 23.259], [0.121, 9.329, 18.866], [8.926, 9.89, 20.034], [2.589, 8.698, 14.311], [8.826, 4.015, 20.192], [8.079, 7.578, 23.583], [1.353, 0.27, 18.388], [9.227, 2.626, 24.541], [6.486, 0.647, 18.842], [1.554, 2.702, 24.594], [1.655, 6.128, 24.472], [1.208, 0.71, 23.053], [3.875, 5.811, 15.984], [7.938, 8.056, 20.394], [0.896, 9.691, 20.779], [4.812, 6.22, 20.802], [10.316, 9.806, 22.46], [3.958, 7.746, 22.51], [1.892, 6.426, 21.196], [5.216, 2.389, 18.868], [6.242, 0.013, 24.799], [5.181, 4.245, 16.185], [7.456, 5.021, 19.198], [3.864, 9.527, 20.083], [3.977, 1.115, 17.936], [5.648, 5.952, 19.098], [2.462, 6.951, 16.913], [3.908, 3.185, 15.146], [7.991, 4.27, 23.907], [6.578, 5.526, 15.553], [6.522, 0.895, 22.495], [10.07, 5.472, 20.918], [4.113, 7.193, 18.438], [6.752, 2.709, 24.39], [9.383, 6.002, 23.919], [3.908, 0.897, 22.546], [4.11, 5.984, 24.43], [0.619, 6.144, 19.317], [2.784, 1.093, 24.192], [6.128, 2.458, 20.69], [2.782, 8.858, 16.472], [5.07, 9.454, 17.652], [8.992, 8.263, 11.418], [2.456, 4.702, 14.342], [3.562, 2.651, 20.074], [6.777, 7.632, 18.731], [1.376, 10.394, 14.592], [8.178, 7.957, 15.051], [1.704, 7.894, 18.962], [3.546, 5.706, 12.663], [5.971, 7.193, 13.894], [8.573, 6.338, 16.913], [10.489, 1.047, 12.647], [1.467, 4.064, 16.265], [7.132, 9.741, 9.9], [9.477, 9.344, 17.054], [2.22, 1.498, 16.346], [7.091, 10.043, 16.249], [2.434, 0.724, 20.248], [8.276, 1.601, 17.143]]}, "structure_after_r2SCAN": {"cell_angstrom": [10.5, 10.5, 30.0], "elements": "O O O Si O O O Si Si Si O O O O Si O O O O O O O O O O Si Si O O O Si Si O Si O O Si O O O Si Si Si O Si O O Si O O O O O O O O Si O Si O O Si Si O Si O Si Si O Si O O O Hf O O Hf O O Hf O O O Hf O O Hf Hf Hf O O Hf Hf O O O Hf Hf O O O O O O O Hf O Hf Hf Hf O O O O O O O Hf O O Hf O O Hf O Hf O O O Hf Hf O Hf O O O O O O O O Hf Hf O O Ac Ac Eu O O O O O O Ac Ac O O O O Ac O Eu Ac", "tags": "10011101101011011000001010011010111000100000101001110010001011000011011122122111111212222111221121222212211112121222111122112111111121211222212111111111111111111111", "positions_angstrom": [[10.431, 8.906, 13.17], [8.244, 7.063, 5.201], [1.873, 1.411, 7.02], [-0.392, 3.89, 16.893], [4.461, 4.436, 18.174], [2.559, 6.204, 10.137], [1.326, 9.439, 7.289], [6.819, 5.512, 10.968], [9.841, 2.739, 9.622], [7.905, 9.722, 8.496], [7.065, 3.979, 11.497], [9.821, 8.393, 6.479], [8.988, 0.093, 14.602], [-0.354, 2.276, 17.057], [4.308, 3.884, 6.409], [2.39, 0.987, 11.593], [6.009, 2.838, 9.55], [9.495, 9.501, 8.826], [7.973, 9.884, 5.286], [5.726, 4.216, 5.686], [7.394, 2.097, 5.553], [3.8, 10.243, 7.514], [1.384, 3.058, 13.06], [7.485, 3.846, 7.602], [7.426, 5.81, 9.465], [7.238, 3.66, 5.99], [0.405, 1.994, 6.769], [0.596, 2.562, 10.567], [7.552, 6.443, 12.038], [1.698, 5.361, 7.756], [6.16, 10.228, 11.226], [2.68, 9.256, 8.137], [3.764, 3.934, 10.58], [2.998, 10.048, 11.161], [8.481, 2.067, 10.201], [7.784, 0.582, 7.615], [1.443, 4.853, 6.225], [3.001, 4.612, 5.715], [8.756, 4.245, 16.09], [8.394, 4.509, 5.211], [8.338, 4.94, 8.46], [3.43, 1.327, 7.41], [1.965, 6.646, 8.695], [0.536, 7.417, 8.752], [8.2, 9.437, 15.542], [4.382, 4.26, 8.013], [9.479, 4.305, 9.414], [0.031, 8.687, 7.882], [7.431, 8.528, 7.458], [2.359, 9.642, 9.687], [6.512, 1.27, 11.613], [4.613, 10.131, 10.849], [0.649, 3.451, 6.133], [0.347, 5.81, 5.422], [5.266, 5.996, 10.832], [4.195, 2.248, 6.322], [9.213, 5.822, 5.737], [9.158, 5.789, 7.364], [7.033, 2.53, 10.755], [9.852, 1.128, 5.889], [6.726, 9.189, 12.296], [1.113, 1.934, 11.991], [8.248, 0.815, 6.062], [3.086, 7.684, 8.076], [8.273, 8.459, 6.042], [10.147, 2.132, 8.165], [3.703, 5.491, 11.094], [4.48, 3.272, 9.306], [3.798, 1.894, 8.882], [10.354, 10.429, 13.714], [2.716, 8.962, 12.291], [5.819, 2.776, 16.98], [8.844, 1.082, 22.409], [4.92, 9.918, 23.11], [1.615, 7.048, 14.763], [3.646, 2.776, 24.308], [5.119, 6.239, 22.798], [6.329, 9.47, 21.166], [9.098, 8.028, 21.913], [2.007, 4.139, 20.736], [0.659, 2.651, 20.932], [9.731, 4.488, 18.448], [4.255, 8.82, 14.674], [2.54, 7.801, 24.054], [0.182, 6.5, 17.137], [0.752, 4.452, 22.615], [5.013, 2.706, 22.767], [7.474, 1.039, 23.946], [0.082, 6.448, 22.597], [9.13, 7.541, 19.07], [8.254, 2.224, 19.512], [7.031, 0.855, 20.468], [2.3, 4.455, 23.917], [3.1, 9.756, 24.503], [8.545, 3.705, 22.106], [6.895, 6.879, 21.744], [-0.319, 2.65, 22.874], [2.95, 7.735, 20.26], [5.719, 8.187, 23.599], [6.568, 6.026, 24.295], [3.506, 4.359, 22.272], [6.034, 4.424, 22.39], [1.853, 5.066, 19.016], [8.434, 9.56, 23.908], [0.845, 8.396, 23.145], [-0.29, 9.384, 18.738], [8.473, 9.96, 19.793], [2.321, 8.802, 14.33], [8.455, 4.095, 20.091], [7.695, 7.66, 23.469], [0.888, 0.339, 18.266], [8.842, 2.709, 24.427], [6.084, 0.725, 18.736], [1.169, 2.785, 24.48], [1.27, 6.21, 24.358], [0.824, 0.793, 22.939], [3.442, 5.812, 16.007], [7.555, 8.13, 20.285], [0.423, 9.77, 20.648], [4.444, 6.3, 20.697], [9.931, 9.889, 22.346], [3.573, 7.829, 22.396], [1.514, 6.5, 21.108], [4.82, 2.459, 18.803], [5.857, 0.096, 24.685], [4.821, 4.345, 16.154], [7.07, 5.131, 19.168], [3.502, 9.556, 20.038], [3.539, 1.151, 17.999], [5.27, 6.041, 18.999], [2.086, 7.039, 16.871], [3.592, 3.272, 15.094], [7.606, 4.352, 23.793], [6.159, 5.701, 15.576], [6.137, 0.978, 22.381], [9.697, 5.556, 20.827], [3.734, 7.272, 18.333], [6.367, 2.791, 24.276], [8.998, 6.085, 23.805], [3.523, 0.98, 22.432], [3.725, 6.067, 24.316], [0.237, 6.22, 19.228], [2.399, 1.175, 24.078], [5.732, 2.518, 20.602], [2.371, 8.957, 16.42], [4.716, 9.503, 17.479], [8.883, 8.306, 11.637], [2.127, 4.784, 14.296], [3.188, 2.782, 20.014], [6.394, 7.722, 18.632], [1.25, 10.614, 14.511], [7.94, 8.034, 14.773], [1.322, 7.959, 18.879], [3.484, 5.729, 12.645], [5.64, 7.244, 13.773], [8.224, 6.489, 16.831], [10.342, 0.955, 12.45], [1.029, 4.13, 16.166], [7.118, 9.775, 9.886], [9.147, 9.283, 16.875], [1.851, 1.657, 16.343], [6.812, 10.099, 16.035], [2.067, 0.793, 20.111], [7.857, 1.659, 17.032]]}, "run_times": ["melt and quench of 2 cells with the learned potential PET-MAD, 64 runs (164 atoms): 3,180 to 7,196 s each on 4 vCPUs (AMD EPYC).", "r²SCAN relaxation in VASP, 128 runs (164 atoms): 1,221 to 12,076 s each on 16 vCPUs (AMD EPYC, Intel Xeon).", "HSE06 single point in VASP, 4 runs (164 atoms): 1,514 to 2,201 s each on 16 vCPUs (AMD EPYC)."]}